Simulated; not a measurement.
{"formula": "TiGa2Al", "space_group": "I4/mmm", "property": "relaxed structure and formation energy", "method": {"name": "r²SCAN", "program": "dft", "known_error": "On alloys and other crystals with few anions or none in our tests, it missed measured formation enthalpies by 0.05 eV per atom and volumes by 1.5% on average. Its competing phases and elements may have used any of our builds. Put on one zero, their energies agreed within 0.13 meV per atom in nine of ten, but about one magnetic run in fifty ended in another state."}, "notes": ["A learned potential took the relaxation's first steps, and DFT finished it. No distortion of lower symmetry was looked for, except any that an order of spins or orbitals brings, so the crystal may be unstable against one.", "The hull is built from a list of measured and predicted phases of these elements, in the same method. Most of those were relaxed by a learned potential and then loosely by DFT, which in a few left the potential's cell as it was.", "In our tests the cohesive energies of 22 transition metals missed by 0.4 eV per atom on average, and a compound carries its elements' errors in proportion.", "The states at the Fermi level are averaged over about 0.1 eV.", "The formation energy is relative to ω-Ti (lower in r²SCAN than its usual form), α-Ga and fcc Al."], "structure": {"cell": {"a": 3.795, "c": 8.51}, "sites": [["Ti", "2a", 0, 0, 0], ["Ga", "4d", 0, 0.5, 0.25], ["Al", "2b", 0, 0, 0.5]], "relaxed_in": "r²SCAN", "before_relaxation": {"source": "a calculated one from the Open Quantum Materials Database", "space_group": "I4/mmm", "cell": {"a": 3.822, "c": 8.576}, "sites": [["Ti", "2a", 0, 0, 0], ["Ga", "4d", 0, 0.5, 0.25], ["Al", "2b", 0, 0, 0.5]]}}, "values": {"formation_energy_eV_per_atom": -0.387, "energy_above_hull_meV_per_atom": 48, "cohesive_energy_eV_per_atom": 3.88, "band_gap_eV": 0.0, "states_at_fermi_level_per_eV_per_atom": 0.36, "unenhanced_sommerfeld_coefficient_mJ_per_K2_per_mol_of_atoms": 0.85, "density_g_per_cm3": 5.81, "volume_Å3_per_atom": 15.32, "magnetic_order": "none", "dimensions_of_bonding": 3, "is_polar": false, "nearest_neighbours_Å": {"Ga–Ga": 2.68, "Ti–Al": 2.68}, "neighbours": {"Ti": "4 Al at 2.68 Å and 8 Ga at 2.85 Å [cuboctahedron]", "Ga": "4 Ga at 2.68 Å, 4 Ti at 2.85 Å and 4 Al at 2.85 Å [cuboctahedron]", "Al": "4 Ti at 2.68 Å and 8 Ga at 2.85 Å [cuboctahedron]"}, "shortest_distances_of_other_pairs_Å": {"Ti–Ti": 3.8, "Al–Al": 3.8}, "lowest_mixture_of_other_formulas": [{"formula": "TiGa3", "space_group": "I4/mmm", "share_of_atoms": 0.5, "formation_energy_eV_per_atom": -0.397, "structure_is_from": "the Materials Project"}, {"formula": "TiGaAl2", "space_group": "I4/mmm", "share_of_atoms": 0.5, "formation_energy_eV_per_atom": -0.44, "structure_is_from": "OQMD"}], "energy_above_that_mixture_meV_per_atom": 31}, "notes_on_the_results": {"notes": ["The crystal lies 48 meV per atom above another structure of this formula, one from OQMD in space group I-4m2. That structure has a formation energy of −0.436 eV per atom and 15.5 Å³ per atom, and is listed with 4 atoms in its primitive cell. On its own mesh of k-points, that structure's gap is zero in r²SCAN.", "No lower state came from starting with parallel or opposed spins."]}, "run_times": {"relaxation_and_ground_state": ["The learned potential PET-MAD, first guess at the structure, which DFT may not use (4 atoms): 11 s on 4 vCPUs (AMD EPYC).", "r²SCAN single point, 7 runs: from 7 s (4 atoms, 147 k-points, spin-polarised) to 25 s (8 atoms, 256 k-points, spin-polarised, light settings) on 4 vCPUs (Intel Xeon), summing to 92 s.", "r²SCAN relaxation (4 atoms, 600 k-points, 5 steps): 10 s on 4 vCPUs (Intel Xeon).", "r²SCAN relaxation (4 atoms, 3,888 k-points, 4 steps): 14 s on 16 vCPUs (Intel Xeon).", "r²SCAN single point with band energies (4 atoms, 864 k-points, bands at 301 k-points): 12 s on 4 vCPUs (Intel Xeon).", "Together these used 12 vCPU-minutes."]}}